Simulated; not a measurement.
{"formula": "HgS", "space_group": "P3_221", "property": "point defect", "of": {"defect": "F on S's site"}, "method": {"name": "r²SCAN+rVV10 supercell at one k-point, searched from several starting structures in PBEsol, corrected for its size, and set against HSE06's band edges, with the energies of the states that are stable or nearly so from a larger supercell of 144 atoms", "program": "VASP 6.6.1, with our DFT code for the band edges and the permittivity, and pydefect 0.10.1 for the correction", "known_error": "Twenty donors' levels were 0.15 eV from measured ones on average, but the seven deeper than 0.1 eV were 0.4 off and the worst 1.4; formation energies were 0.5 eV off for Schottky and Frenkel pairs, nearly all in halides, and a like calculation of neutral oxygen vacancies was 0.8 eV off; those tests had no larger supercell."}, "notes": ["Charges from +1 to −1 were calculated, in a supercell of 54 atoms whose images lie 12.0 Å apart. There, at one mean-value k-point, away from Γ, VASP relaxed eleven defect structures with PBEsol, and then, with r²SCAN+rVV10, the best at each charge that the defect held. A relaxation stops, often at its first step in the second functional, once it is predicted to gain under 4 meV more in the first or 8 meV in the second, and that gain is counted. One that runs out of steps may have up to 50 meV left. The size correction (after Kumagai and Oba) uses a static permittivity of 15 to 21 by axis.", "Only the nearest neighbours are listed, so longer bonds may be left out.", "The remaining notes are on the crystal's structure and ground state.", "The gap in r²SCAN+rVV10 is typically 20 to 30% too narrow, by our tests."], "values": {"host_band_gap_eV": 2.21, "stable_charges": [1, -1], "transition_levels": [{"charges": "+1/-1", "above_valence_band_eV": 1.35, "below_conduction_band_eV": 0.86}], "formation_energy_with_fermi_level_at_valence_band_top_eV": {"+1": -0.36, "0": 1.48, "-1": 2.34}, "formation_energy_with_fermi_level_in_mid_gap_eV": 0.75, "growth_for_these_energies": {"favours_the_defect": "most", "chemical_potentials_from_elements_at_0_K_eV": {"F": -2.74, "S": -0.47}, "in_equilibrium_with": ["solid HgF from the Materials Project"]}, "capture_of_a_carrier": {"charge_before": 0, "captures": "electron", "zero_phonon_line_eV": 1.35, "relaxation_energy_eV": 1.23, "mean_phonon_energy_meV": 5, "huang_rhys_factor": 247.7, "classical_barrier_to_nonradiative_capture_eV": 0.0, "emission_peak_if_radiative_eV": null, "emission_width_at_300_K_eV": null}}, "structure": {"cell": {"a": 4.161, "c": 9.534}, "sites": [["Hg", "3a", 0.2768, 0, "2/3"], ["S", "3b", 0.5076, 0, "1/6"]], "relaxed_in": "r²SCAN+rVV10", "starting_structure": "a measured one from the Crystallography Open Database"}, "ground_state": {"method": "r²SCAN+rVV10", "program": "our DFT code", "energy_above_hull_meV_per_atom": 0, "magnetic_order": "none"}, "notes_on_the_results": {"notes": ["Aligned by the mean electrostatic potential, HSE06's valence-band top lies 0.36 eV below r²SCAN+rVV10's, and its conduction-band bottom 0.20 eV above r²SCAN+rVV10's, whose gap is 1.65 eV with the supercell's settings. These values leave out spin–orbit coupling, which narrows the ground state's gap by 0.02 eV. Unless it is said below, a deep level stays put while those edges move, so its depth changes by that edge's shift.", "With r²SCAN+rVV10, VASP also relaxed the states that are stable or nearly so in a larger supercell, of 144 atoms whose images lie 15.7 Å apart, and corrected them likewise. That changed their energies by +0.08 eV at +1, +0.12 eV at 0 and +0.14 eV at −1. The results include those changes, while the structures, the relaxation that follows a capture and any other state's energy are the first cell's. Counting from the valence-band top, the first cell alone gave (+1/−1) at 1.32 eV.", "The level (+1/−1) takes more than one electron at once (negative U), and there the charge 0 lies 0.48 eV higher.", "At a charge of +1, it has 2 Hg at 2.28 Å, where S had 2 Hg at 2.39 Å, and lies 0.6 Å off the site. At a charge of −1, it has 5 Hg at 2.42 to 2.94 Å, where S had 2 Hg at 2.39 Å, and lies 1.2 Å off the site, and one Hg atom has moved 0.7 Å off its site.", "At a charge of 0 the defect can capture an electron from the conduction-band bottom, which frees 1.35 eV. The atoms then move, by 19.0 amu^½ Å in mass-weighted distance, and give 1.23 eV to phonons, so the emission peaks at 0.12 eV. Of that relaxation, 0.07 eV is the correction for the cell's size, mostly for the ions' polarisation beyond it. The motion and its forces are only those within the cell. By the forces that set off that motion, the phonons' mean energy is 5 meV, and so the Huang–Rhys factor is 248. That makes the band 0.18 eV wide at half its height in the cold, and 0.59 eV at 300 K. The two states' parabolas cross 0.00 eV up, which is the classical barrier to capture without light. Any error in HSE06's gap passes into these energies. This capture is at the level (0/−1), 0.87 eV above the valence-band top and 1.35 eV below the conduction-band bottom. That isn't among the levels above, since the state at a charge of 0 misses being stable by 0.48 eV where it comes nearest. In that state, with one unpaired electron and 39% of the atoms' spin on two Hg and one S, it has 2 Hg at 2.32 Å, where S had 2 Hg at 2.39 Å. Stiff modes rule the phonons' mean energy, so the Huang–Rhys factor is a lower bound. By these energies so much of what the capture frees goes to phonons that it would hardly give light, so its peak and width are only for information. In our tests in GaN, this method's emission peaks were 0.15 to 0.9 eV too low.", "F₂ is taken as no richer than at 1000 K and 1 bar, and all else is at 0 K. With the Fermi level less than 0.36 eV above the valence-band top its energy is below zero, so it would form until it had pushed the Fermi level back."]}, "run_times": {"this_property": ["Our DFT code, r²SCAN single point, 2 runs (6 atoms): 6 s (72 k-points) and 11 s (300 k-points) on 4 vCPUs (AMD EPYC).", "Our DFT code, r²SCAN single point with band energies, 4 runs (6 atoms): from 6 s (72 k-points, bands at 12 k-points) to 11 s (72 k-points, bands at 69 k-points) on 4 vCPUs (AMD EPYC), summing to 30 s.", "Our DFT code, HSE06 single point with band energies (6 atoms, 72 k-points, bands at 2 k-points): 20 s on 16 vCPUs (AMD EPYC).", "Our DFT code, r²SCAN DFPT Γ-point phonons, permittivity and Born charges with their ground state (6 atoms, 144 k-points, further k-points of its own for the field's response): 19 s on 16 vCPUs (AMD EPYC).", "pydefect, finite-size charge corrections, 14 runs: 2 to 3 s each on 4 vCPUs, summing to 36 s.", "Its runs, timed or not, include those on the perfect crystal, and any on an element, but not those behind its hull of competing phases."]}}